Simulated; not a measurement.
{"formula": "Ga2GeO5", "space_group": "Cmcm", "property": "point defect", "of": {"defect": "Cl on O's site", "site": ["O", "8f", 0, 0.0549, 0.6157]}, "method": {"name": "r²SCAN supercell at one k-point, searched from several starting structures in PBEsol, corrected for its size, and set against HSE06's band edges", "program": "VASP 6.6.1, with our DFT code for the band edges and the permittivity, and pydefect 0.10.1 for the correction"}, "notes": ["The remaining notes are on the crystal's structure and ground state.", "The gap in r²SCAN is typically 20 to 30% too narrow, by our tests."], "caution": "Some of these results are doubtful; see the notes after them.", "structure": {"cell": {"a": 3.65, "b": 9.767, "c": 9.594}, "sites": [["Ga", "8f", 0, 0.133, 0.0678], ["Ge", "4c", 0, 0.8149, 0.25], ["O", "4c", 0, 0.2566, 0.25], ["O", "8f", 0, 0.0549, 0.6157], ["O", "8f", 0, 0.3112, 0.589]], "relaxed_in": "r²SCAN", "starting_structure": "a calculated one from the Alexandria database"}, "values": {"host_band_gap_eV": 4.55, "stable_charges": [1, 0], "further_charges_may_be_stable": true, "transition_levels": [{"charges": "+1/0", "above_valence_band_eV": null, "below_conduction_band_eV": null}], "formation_energy_with_fermi_level_at_valence_band_top_eV": {"+1": -0.94, "0": null, "-1": 8.28}, "formation_energy_with_fermi_level_in_mid_gap_eV": 1.33, "growth_for_these_energies": {"favours_the_defect": "most", "chemical_potentials_from_elements_at_0_K_eV": {"Cl": -1.42, "O": -2.73}, "in_equilibrium_with": ["the phases into which the crystal would decompose, in its place", "elemental Ge", "solid Ga₂O₃ from the Materials Project", "solid GeO₂ from the Materials Project", "solid GaOCl from the Materials Project"]}, "unpaired_electrons": {"+1": 0, "0": 1}}, "ground_state": {"method": "r²SCAN", "program": "our DFT code", "energy_above_hull_meV_per_atom": 56, "magnetic_order": "none"}, "notes_on_the_results": {"notes": ["Charges from +1 to −1 were calculated, in a supercell of 80 atoms whose images lie 9.6 Å apart. There, at one mean-value k-point, away from Γ, VASP relaxed 14 defect structures with PBEsol, and then, with r²SCAN, the best at each charge that the defect held. A relaxation stops, often at its first step in the second functional, once it is predicted to gain under 4 meV more in the first or 8 meV in the second, and that gain is counted. One that runs out of steps may have up to 50 meV left. The size correction (after Kumagai and Oba) uses a static permittivity of 10 to 36 by axis. Of three sites it is on the one that is lowest at a charge of +1, by 0.15 and 0.42 eV in PBEsol. Its other charges were started only there, and on another site its levels may differ.", "Aligned by the mean electrostatic potential, HSE06's valence-band top lies 0.78 eV below r²SCAN's, and its conduction-band bottom 0.33 eV above r²SCAN's, whose gap is 3.44 eV with the supercell's settings. Unless it is said below, a deep level stays put while those edges move, so its depth changes by that edge's shift.", "It isn't known whether the defect can turn negative.", "At a charge of +1, it has 2 Ga at 2.27 to 2.44 Å, 1 Ge at 2.27 Å and 5 O at 2.62 to 2.76 Å, where O had 1 Ge at 1.81 Å, 2 Ga at 1.89 to 1.92 Å and 4 O at 2.47 to 2.90 Å, and lies 0.8 Å off the site. At a charge of 0 the defect has the localised electron. 37% of its orbital is on one Ge, with 19% in all on two O and 9% on one Cl nearby. The Ge's 5 bonds to O, of 1.82 to 1.94 Å, lengthen by between 0.00 and 0.37 Å, and its bond to Cl, of 2.27 Å, lengthens by 0.09 Å.", "At a charge of −1 it or the atoms near it can rearrange, but the best such structure that was found misses being stable by 0.20 eV where it comes nearest: it has 2 Ga at 2.29 to 2.61 Å, 3 O at 2.49 to 2.72 Å and 1 Ge at 2.50 Å, where O had 1 Ge at 1.81 Å, 2 Ga at 1.89 to 1.92 Å and 1 O at 2.90 Å (of which 1 Ga is now 3.24 Å away), and lies 1.7 Å off the site.", "These energies put the crystal 56 meV per atom above its competing phases of other formulas, so it is taken as level with them, which narrows the chemical potentials' range or fixes them.", "At a charge of −1 the extra electrons spread widely from each of the search's usual starting structures that settled in PBEsol, whose conduction band lies too low. So four distorted starting structures were relaxed again at a k-point where that band lies 1.17 eV higher. The lowest structure that kept those electrons localised was relaxed in r²SCAN at the usual k-point, and kept them there too.", "These further numbers aren't settled. The distortion that traps the electron costs 1.57 eV, so that its light would peak at 2.91 eV.", "At a charge of 0 the electron is loosely trapped. In our tests such ones came out up to 1.1 eV deeper than in HSE06, so that charge's energy and levels aren't settled.", "These numbers aren't settled, and are only for information. With the Fermi level at the valence-band top, the formation energy came out at 3.54 eV at a charge of 0. A localised carrier's energy is from an orbital of the distorted cell without it, and moves with its band edge from r²SCAN to HSE06. Counted from the valence-band top, the runs put the level (+1/0) at 4.48 eV.", "Cl₂ and O₂ are taken as no richer than at 1000 K and 1 bar, and all else is at 0 K. With the Fermi level less than 0.94 eV above the valence-band top its energy is below zero, so it would form until it had pushed the Fermi level back. No growth is in equilibrium with so unstable a crystal. Its own atoms' chemical potentials are on average 0.06 eV higher than those that are used, and one element's may be many times that, which would shift the formation energies, but not the levels.", "Only the nearest neighbours are listed, so longer bonds may be left out. HSE06 often makes so wide a gap too narrow, by a few tenths of an eV or, in the widest, by over 2 eV, so levels may lie further from one edge or both than is given, and one just inside the true gap may be missed. The edges' error also passes into the formation energies of charged states, and of those with a shallow or localised carrier."], "on_the_method": {"known_error": "Twenty donors' levels were 0.15 eV from measured ones on average, but the seven deeper than 0.1 eV were 0.4 off and the worst 1.4; formation energies were 0.5 eV off for Schottky and Frenkel pairs, nearly all in halides, and a like calculation of neutral oxygen vacancies was 0.8 eV off."}}, "run_times": {"this_property": ["Our DFT code, r²SCAN single point (16 atoms, 81 k-points): 7 s on 4 vCPUs (AMD EPYC).", "Our DFT code, HSE06 single point with band energies (16 atoms, 30 k-points, bands at 3 k-points): 43 s on 16 vCPUs (AMD EPYC).", "Our DFT code, r²SCAN single point with band energies (16 atoms, 108 k-points, bands at 4 k-points): 9 s on 4 vCPUs (AMD EPYC).", "Our DFT code, r²SCAN DFPT Γ-point phonons, permittivity and Born charges with their ground state (16 atoms, 81 k-points, further k-points of its own for the field's response): 37 s on 16 vCPUs (AMD EPYC).", "pydefect, finite-size charge corrections, 19 runs: 3 to 5 s each on 4 vCPUs (AMD EPYC), summing to 62 s.", "Its runs, timed or not, include those on the perfect crystal, and any on an element, but not those behind its hull of competing phases."]}}